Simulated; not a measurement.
{"formula": "K2LiTlSb2", "space_group": "Ibam", "property": "electric field gradients and quadrupole couplings", "method": {"name": "r²SCAN+rVV10", "program": "dft", "known_error": "In our tests on 74 crystals, 83 quadrupole couplings of various elements lay typically 10% from the measured ones, and within 25% four times in five, though small ones can be far off."}, "notes": ["The gradients are for atoms at rest. Vzz is the tensor's principal value of largest size. A coupling is the size of eQVzz/h, for the isotope's tabulated quadrupole moment Q (Stone, IAEA, INDC(NDS)-0833, 2021).", "Spin–orbit coupling is left out, which can move the gradients at and beside Tl and Sb. In our tests it moved some heavy elements' by next to nothing, and Bi's in Bi₂Se₃ by over half.", "We haven't compared a gradient at Tl with measurement, so the known error doesn't cover it."], "caution": "Some of these results are doubtful; see the notes after them.", "values": {"sites": {"K": {"Vzz_1e21_V_per_m2": -0.8, "asymmetry": 0.21, "isotope": "39K", "quadrupole_coupling_size_MHz": 1.17, "highest_NQR_line_MHz": 0.587}, "Li": {"Vzz_1e21_V_per_m2": -0.06, "asymmetry": 0.62, "isotope": "7Li", "quadrupole_coupling_size_MHz": 0.059, "highest_NQR_line_MHz": 0.031}, "Tl": {"Vzz_1e21_V_per_m2": 8.37, "asymmetry": 0.02}, "Sb": {"Vzz_1e21_V_per_m2": -28.8, "asymmetry": 0.21, "Vzz_axis": "at 36° to its shortest bond (to Li)", "isotope": "121Sb", "quadrupole_coupling_size_MHz": 379, "highest_NQR_line_MHz": 113}}}, "structure": {"cell": {"a": 6.767, "b": 16.208, "c": 7.001}, "sites": [["K", "8j", 0.2481, 0.3296, 0], ["Li", "4a", 0, 0, 0.25], ["Tl", "4b", 0.5, 0, 0.25], ["Sb", "8j", 0.2474, 0.1046, 0]], "relaxed_in": "r²SCAN+rVV10", "starting_structure": "a calculated one from the Alexandria database"}, "ground_state": {"method": "r²SCAN+rVV10", "program": "dft", "energy_above_hull_meV_per_atom": 0, "magnetic_order": "none"}, "notes_on_the_results": {"notes": ["By Löwdin's projections, Sb's p orbital along the axis of Vzz holds 1.66 electrons, and the two across it 1.24 each on average. These counts move charge from anions to cations, so they compare only between sites with like neighbours, and to about 0.03 electron. In our tests such counts followed large changes of a gradient, but not always those of about 10%.", "At K, Li and Tl, a coarser mesh of k-points may change the gradient by up to a quarter, or by 0.04 × 10²¹ V/m² where it is small.", "The remaining notes are on the crystal's structure and ground state.", "The ground state's bands, in r²SCAN+rVV10, touch or overlap only slightly, and that functional can close a real gap.", "Spin–orbit coupling takes the ground state's density of states at the Fermi level from 0.08 to 0.11 per eV per atom."]}, "run_times": {"this_property": ["r²SCAN+rVV10 single point with electric field gradients, 2 runs (12 atoms): 15 s (243 k-points) and 27 s (480 k-points) on 16 vCPUs (Intel Xeon).", "r²SCAN+rVV10 single point (12 atoms, 243 k-points): 11 s on 16 vCPUs (AMD EPYC).", "Together these used 14 vCPU-minutes."]}}